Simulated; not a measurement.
{"formula": "C5H9DyN2O8", "space_group": "C222_1", "property": "orbital make-up of the electronic states", "method": {"name": "r²SCAN+rVV10, with Löwdin's projections of the states", "program": "our DFT code", "known_error": "In our tests on 61 crystals, our DFT code and VASP agreed within 0.05 eV on a centre and 1 point on a share nine times in ten, but another choice of orbitals often changes a share by 10 to 60% of itself, and typically moves a centre by 0.1 eV, or by 0.3 for an early metal's d and 0.7 for a metal's p."}, "notes": ["Our DFT code projects the states on free atoms' orbitals, made orthogonal by Löwdin's method, and our own script averages over energy, so counts and shares are approximate.", "A shell's centre is the mean energy of the middle 80% of its filled states, over all its element's atoms, and its marks are the means around their 10% and 90% points. Its count includes its share of the bonds, so a formally empty shell has one too.", "What a shell has below the lowest energy that is counted, as in the 2s bands of N, O and F, is left out, so its count can be short.", "Energies are from the valence-band top, and states are counted down to −12 eV. A shell may have gaps between its marks, so its centre is a mean and needn't be a level. Weight in a distant band can pull a mark far out, and the centre too.", "The shares of the highest filled and the lowest empty state are means over any states that are degenerate with them. Those within 0.3 eV can differ, since a flatter band nearby can outweigh that state.", "The rest of the states lies in shells that aren't named, such as most elements' outer s, or in no orbital, as between the atoms. Most metals' empty p shells aren't projected on, so their neighbours' counts and shares take in part of that weight.", "The d shell of Dy is wide enough to take in part of the neighbours' states, so its weight in the filled states can be too high.", "The remaining notes are on the crystal's structure and ground state.", "Dy is calculated as trivalent, with its 4f electrons held in the core, so their moment and levels are left out. Its PAW file is pslibrary's, regenerated with an added f projector that was set by agreement with VASP.", "The gap in r²SCAN+rVV10 is usually too narrow, but the 4f levels that are left out, above all Pr's and Tb's, can really lie inside a wide gap, and make the real one narrower still."], "values": {"filled_shells": {"N 2p": {"electrons_per_atom": 4.1, "centre_eV": -5.2, "lower_mark_eV": -9.6, "upper_mark_eV": -0.6}, "H 1s": {"electrons_per_atom": 0.7, "centre_eV": -5.91, "lower_mark_eV": -9.5, "upper_mark_eV": -0.4}, "Dy 5d": {"electrons_per_atom": 1.2, "centre_eV": -3.91, "lower_mark_eV": -7.2, "upper_mark_eV": -0.7}, "C 2p": {"electrons_per_atom": 2.0, "centre_eV": -5.53, "lower_mark_eV": -8.5, "upper_mark_eV": -3.8}, "O 2p": {"electrons_per_atom": 4.7, "centre_eV": -2.6, "lower_mark_eV": -6.6, "upper_mark_eV": -0.3}}, "shares_within_0.3_eV_of_the_valence_band_top_percent": {"O 2p": 85, "H 1s": 9, "C 2p": 2, "N 2p": 1, "Dy 5d": 1, "the rest": 3}, "shares_within_0.3_eV_of_the_conduction_band_bottom_percent": {"C 2p": 51, "N 2p": 19, "O 2p": 14, "Dy 5d": 6, "H 1s": 1, "the rest": 8}, "shares_of_the_highest_filled_state_percent": {"O 2p": 84, "H 1s": 8, "N 2p": 4, "C 2p": 2, "the rest": 3}, "shares_of_the_lowest_empty_state_percent": {"C 2p": 51, "N 2p": 33, "O 2p": 4, "H 1s": 1, "the rest": 11}}, "structure": {"cell": {"a": 6.61, "b": 18.393, "c": 8.362}, "sites": [["N", "8c", 0.1403, 0.0603, 0.3335], ["H", "4a", 0.2559, 0, 0], ["H", "4b", 0, 0.1525, 0.25], ["H", "4b", 0, 0.813, 0.25], ["H", "8c", 0.1588, 0.0052, 0.3276], ["H", "8c", 0.1953, 0.2099, 0.0505], ["H", "8c", 0.2373, 0.0911, 0.3999], ["Dy", "4b", 0, 0.3568, 0.25], ["C", "4a", 0.4229, 0, 0], ["C", "4b", 0, 0.0933, 0.25], ["C", "4b", 0, 0.8728, 0.25], ["C", "8c", 0.2295, 0.2564, 0.9712], ["O", "8c", 0.0137, 0.4494, 0.0699], ["O", "8c", 0.1654, 0.0953, 0.7738], ["O", "8c", 0.1745, 0.3183, 0.0166], ["O", "8c", 0.1789, 0.256, 0.3426]], "relaxed_in": "r²SCAN+rVV10", "starting_structure": "a measured one from the Crystallography Open Database"}, "ground_state": {"method": "r²SCAN+rVV10", "program": "our DFT code", "energy_above_hull_meV_per_atom": 125, "magnetic_order_without_4f_moments": "none"}, "run_times": {"this_property": ["Our DFT code, r²SCAN+rVV10 single point with density of states (50 atoms, 48 k-points, 567-point k-mesh for the density of states): 2.1 min on 16 vCPUs (AMD EPYC)."]}}